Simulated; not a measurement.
{"formula": "MgSc2O4", "space_group": "Fd-3m", "property": "surface energy and band edges", "of": {"face": "(1 1 1)", "termination": "half a plane of Sc, with Mg at 0.63 Å beneath it as cut"}, "method": {"name": "r²SCAN on a slab, with HSE06 for the band edges that are marked so", "program": "dft", "known_error": "In our tests on ten faces, ionisation energies were on average 0.4 eV off in HSE06 and 0.8 in r²SCAN, and up to 1.1 and 1.7 too low (MgO), and seven faces' affinities 0.3 and 0.4 eV off on average, and up to 0.9 and 1.2; the surface energy is untested."}, "notes": ["The band edges are the crystal's own, and leave out the face's states in the gap.", "The cut leaves half of one plane on each side, and a face that ends in a whole plane can have very different values.", "The cut breaks 9.1 Sc–O (2.11 Å) and 6.0 Mg–O (2.03 Å) bonds per nm², for the two new faces together.", "The slab is bare and stoichiometric. A learned potential (PET-OMat) chose its cut and starting positions, from which r²SCAN relaxed it, with its middle held. A reconstruction may have been missed.", "The remaining notes are on the crystal's structure and ground state.", "The gap in r²SCAN is typically 20 to 30% too narrow, by our tests."], "values": {"surface_energy_J_per_m2": 1.81, "ionisation_energy_eV": 4.56, "electron_affinity_eV": 0.1, "ionisation_energy_hse06_eV": 5.23, "electron_affinity_hse06_eV": -0.5, "gap_at_face_eV": 2.42, "filled_surface_states_above_valence_top_eV": 0.53, "empty_surface_states_below_conduction_bottom_eV": 1.51, "tensile_surface_stress_averaged_over_directions_N_per_m": -1.9, "outer_atoms_move_out_from_slab_middle_A": {"Sc": -0.14}}, "structure": {"origin_choice": 2, "cell": {"a": 8.746}, "sites": [["Mg", "8a", 0.125, 0.125, 0.125], ["Sc", "16d", 0.5, 0.5, 0.5], ["O", "32e", 0.2588, 0.2588, 0.2588]], "relaxed_in": "r²SCAN", "starting_structure": "a calculated one from the Alexandria database", "slab": {"atoms": 112, "thickness_A": 20.2, "surface_cell": {"a": 6.18, "b": 10.71, "gamma": 90.0}}}, "ground_state": {"method": "r²SCAN", "program": "dft", "energy_above_hull_meV_per_atom": 45, "magnetic_order": "none"}, "run_times": {"this_property": ["The learned potential PET-OMat, first guess at the structure, which DFT may not use (14 atoms): 11 s on 4 vCPUs (AMD EPYC).", "The learned potential PET-OMat, screening and relaxations of candidate slabs, 3 runs (at most 128 atoms): from 97 s (1 face) to 5.8 min (8 faces) on 16 vCPUs, summing to 9.4 min.", "r²SCAN single point, 12 runs: from 14 s (84 atoms, 2 k-points, cell with vacuum) to 5.7 min (140 atoms, 45 k-points, cell with vacuum) on 16 vCPUs (AMD EPYC), summing to 14 min.", "r²SCAN single point, 3 runs: from 8 s (14 atoms, 96 k-points) to 34 s (56 atoms, 4 k-points, cell with vacuum) on 4 vCPUs (AMD EPYC), summing to 58 s.", "r²SCAN single point, 4 runs: from 7 s (28 atoms, 54 k-points) to 1.8 min (84 atoms, 8 k-points, cell with vacuum) on 4 vCPUs, summing to 3.8 min.", "r²SCAN relaxation in a fixed cell (84 atoms, 6 k-points, cell with vacuum, 5 steps): 44 s on 16 vCPUs (AMD EPYC).", "r²SCAN relaxation in a fixed cell (84 atoms, 4 k-points, cell with vacuum, 5 steps): 3.4 min on 4 vCPUs (Intel Xeon Platinum 8259CL).", "r²SCAN relaxation in a fixed cell, 6 runs (cell with vacuum): from 19 s (56 atoms, 6 k-points, 6 steps) to 1.8 min (140 atoms, 6 k-points, 5 steps) on 16 vCPUs (AMD EPYC), summing to 4.9 min.", "r²SCAN single point with band energies, 4 runs (cell with vacuum): from 77 s (112 atoms, 8 k-points, bands at 14 k-points) to 3.3 min (140 atoms, 8 k-points, bands at 17 k-points) on 16 vCPUs (AMD EPYC), summing to 8.8 min.", "r²SCAN single point with band energies, 2 runs (14 atoms, bands at 1 k-point): 5 s (3×3×3 k-mesh) and 6 s (4×4×4 k-mesh) on 4 vCPUs (AMD EPYC).", "HSE06 single point, 5 runs: from 7 s (14 atoms, 3×3×3 k-mesh) to 2.2 min (84 atoms, 4 k-points, cell with vacuum) on 16 vCPUs (AMD EPYC), summing to 5.7 min.", "Together these used 12 vCPU-hours.", "These runs were for 4 cuts of its faces together."]}}